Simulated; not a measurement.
{"formula": "C7H14O6", "space_group": "C2", "property": "band gap", "method": {"name": "HSE06, without phonons or spin–orbit coupling, but for the values that name the coupling", "program": "dft", "known_error": "In our tests on crystals of molecules or rare-gas atoms, HSE06's gap was 2 to 4.6 eV narrower than our G₀W₀'s and 3.8 narrower than one measured band gap, though 0.3 above one edge of absorption."}, "notes": ["Coordinates of k are in the reciprocal axes of the conventional cell."], "structure": {"cell": {"a": 14.75, "b": 5.422, "c": 10.393, "beta": 100.26}, "sites": [["C", "4c", 0.0114, 0, 0.2055], ["C", "4c", 0.034, 0.794, 0.7284], ["C", "4c", 0.0626, 0.1642, 0.8697], ["C", "4c", 0.0966, 0.913, 0.6441], ["C", "4c", 0.1681, 0.0784, 0.7277], ["C", "4c", 0.2014, 0.5366, 0.1002], ["C", "4c", 0.2275, 0.2093, 0.641], ["H", "4c", 0.0301, 0.4734, 0.3247], ["H", "4c", 0.031, 0.3235, 0.9086], ["H", "4c", 0.0525, 0.9194, 0.1376], ["H", "4c", 0.055, 0.0341, 0.5725], ["H", "4c", 0.076, 0.6785, 0.802], ["H", "4c", 0.1034, 0.0624, 0.9513], ["H", "4c", 0.1027, 0.6967, 0.4962], ["H", "4c", 0.1299, 0.0639, 0.3165], ["H", "4c", 0.1422, 0.5234, 0.1504], ["H", "4c", 0.1842, 0.2511, 0.5464], ["H", "4c", 0.1874, 0.4363, 0.0081], ["H", "4c", 0.214, 0.73, 0.0806], ["H", "4c", 0.219, 0.5811, 0.3763], ["H", "4c", 0.2242, 0.5578, 0.6769], ["O", "4c", 0.0348, 0.6468, 0.3499], ["O", "4c", 0.0691, 0.1464, 0.3], ["O", "4c", 0.1213, 0.2636, 0.7873], ["O", "4c", 0.1431, 0.7385, 0.5793], ["O", "4c", 0.2194, 0.9246, 0.8229], ["O", "4c", 0.2299, 0.9261, 0.3017]], "relaxed_in": "r²SCAN+rVV10", "starting_structure": "a measured one from the Crystallography Open Database"}, "values": {"band_gap_eV": 6.63, "gap_type": "indirect, but nearly direct", "valence_top_at": "zone-boundary point k = (0.5, 0.5, 0)", "conduction_bottom_at": "zone-boundary point k = (1, 0, 0)", "least_direct_gap_eV": 6.65, "least_direct_gap_at": "zone-boundary point k = (1, 0, 0)", "band_gap_with_spin_orbit_eV": 6.63}, "ground_state": {"method": "r²SCAN+rVV10", "program": "dft", "energy_above_hull_meV_per_atom": 217, "band_gap_eV": 5.37, "magnetic_order": "none"}, "notes_on_the_results": {"notes": ["Spin–orbit coupling doesn't change the gap in r²SCAN on this structure, and so is taken not to change HSE06's.", "The remaining notes are on the crystal's structure and ground state.", "Its volume ends 6% smaller than in the measured structure from which it began. The calculation leaves out thermal and zero-point expansion."]}, "run_times": {"this_property": ["HSE06 single point with band energies (54 atoms, 16 k-points, bands at 5 k-points): 30 s on 16 vCPUs (AMD EPYC).", "r²SCAN single point, 2 runs (54 atoms): 8 s (30 k-points) and 18 s (108 k-points) on 16 vCPUs (AMD EPYC).", "r²SCAN single point with band energies, 2 runs (54 atoms, 30 k-points): 20 s (bands at 54 k-points) and 34 s (bands at 80 k-points) on 16 vCPUs (AMD EPYC).", "r²SCAN+SOC single point with band energies (54 atoms, 30 k-points, with a search for the band edges over many further k-points): 69 s on 16 vCPUs (AMD EPYC).", "Together these used 48 vCPU-minutes.", "Of these, the runs added for a study of the band edges with spin–orbit coupling (methods run: r²SCAN, r²SCAN+SOC) used 40 vCPU-minutes.", "A calculation may also rest on runs that weren't added for it."]}}